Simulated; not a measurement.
{"material": "amorphous Co₅₈Si₁₈B₁₆Zr₈", "nominal_atomic_percent": {"B": 16.0, "Co": 58.0, "Si": 18.0, "Zr": 8.0}, "how_its_cells_were_made": "The learned potential PET-OMat-S 1.0 cooled 4 melts of about 100 atoms (starting temperature 3000 to 3200 K) at 83 to 89 K/ps, with its pressure corrected to DFT's, to 45% of their starting temperature, and then to 300 K in a few ps. VASP, in r²SCAN at one k-point, with collinear spin from a ferromagnetic start, then relaxed each glass's atoms and volume at 0 K. So fast a quench leaves more disorder than a real glass has, and the composition may really crystallise or unmix.", "cell": "Number 4 of 4. One cell's values scatter about the glass's.", "atoms_in_the_cell": {"B": 16, "Co": 58, "Si": 18, "Zr": 8}, "structure": {"method": "A learned potential's quench, relaxed in r²SCAN by VASP.", "cubic_cell_side_angstrom": 10.281, "positions_angstrom": {"B": [[8.1, 4.27, 1.35], [4.97, 3.66, 1.04], [5.12, 5.28, 3.55], [9.77, 1.45, 3.1], [3.64, 6.11, 3.24], [9.76, 5.35, 9.48], [5.86, 6.01, 4.94], [1.36, 9.98, 10.19], [8.04, 7.3, 6.98], [9.32, 5.79, 4.34], [2.32, 2.45, 1.9], [6.67, 0.0, 8.08], [2.35, 0.76, 7.08], [0.15, 4.64, 3.6], [1.4, 4.14, 5.12], [1.05, 0.92, 3.98]], "Co": [[2.96, 9.8, 1.22], [9.05, 7.47, 5.31], [2.91, 7.57, 2.24], [8.59, 3.5, 9.3], [1.08, 2.85, 3.58], [2.33, 8.99, 7.26], [7.79, 0.81, 3.66], [1.41, 5.39, 9.16], [2.93, 3.82, 0.61], [4.22, 0.91, 7.74], [3.87, 3.57, 2.94], [7.54, 2.87, 6.64], [9.49, 1.71, 5.1], [8.07, 5.97, 8.57], [1.04, 0.22, 5.77], [7.46, 6.32, 3.75], [0.93, 6.04, 5.67], [9.84, 9.08, 10.06], [3.0, 1.18, 3.2], [0.36, 6.73, 0.81], [1.88, 5.22, 2.77], [2.31, 4.47, 7.03], [4.75, 2.48, 9.77], [3.63, 10.24, 5.44], [5.39, 9.28, 7.02], [0.55, 7.17, 3.42], [6.54, 7.63, 5.69], [4.8, 5.67, 6.62], [8.72, 8.1, 2.04], [0.81, 3.08, 8.83], [9.86, 9.66, 3.8], [9.58, 4.03, 5.32], [2.33, 1.51, 10.19], [5.42, 1.65, 3.59], [6.43, 9.76, 2.23], [2.06, 7.98, 9.78], [0.98, 0.89, 1.89], [5.63, 0.07, 9.78], [7.57, 8.54, 8.55], [6.4, 4.03, 2.57], [4.2, 7.77, 8.31], [5.88, 9.8, 4.67], [8.25, 0.65, 9.14], [6.53, 4.42, 0.03], [0.63, 0.38, 8.23], [1.0, 2.53, 6.45], [5.37, 7.4, 3.23], [6.99, 6.17, 1.5], [5.55, 4.01, 5.03], [9.24, 5.64, 2.3], [4.6, 5.57, 1.58], [7.74, 5.42, 6.04], [9.89, 4.64, 7.48], [8.9, 3.25, 2.98], [4.97, 3.21, 7.29], [8.98, 0.26, 1.61], [3.21, 5.05, 4.84], [1.99, 9.37, 3.67]], "Si": [[4.25, 9.46, 3.07], [7.53, 9.33, 0.37], [6.58, 2.1, 8.63], [7.64, 8.66, 3.91], [6.15, 6.97, 7.89], [8.52, 7.03, 0.09], [4.32, 1.4, 1.38], [7.34, 2.9, 4.43], [0.79, 8.8, 1.73], [2.95, 2.71, 8.34], [9.39, 2.06, 7.59], [0.8, 8.36, 5.46], [5.85, 1.33, 6.06], [10.16, 1.36, 10.13], [2.5, 6.02, 0.7], [2.46, 6.65, 7.58], [3.34, 9.79, 9.24], [6.65, 4.48, 7.91]], "Zr": [[7.1, 1.97, 1.12], [3.32, 2.46, 5.4], [3.61, 7.64, 5.17], [10.22, 7.55, 8.08], [4.98, 7.91, 0.51], [4.26, 5.14, 9.11], [0.32, 3.77, 1.06], [8.47, 9.91, 6.38]]}}, "density": {"method": "The volume that VASP's r²SCAN gave after the learned potential's quench.", "known_error": "Against 31 measured amorphous metals it was 3% high on average, and its root-mean-square error in a change was 9%.", "g_per_cm3": 7.38}}